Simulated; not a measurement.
{"fragment": "TaCp", "formula": "TaC5H5", "abbreviations": {"Cp": "cyclopentadienyl, C5H5"}, "face": "TaSi₂(10-12)", "about": "Part of a network of reactions for the thermal atomic layer deposition of TaSi2 on itself. The slab was cut from the crystal at rev-vdW-DF2's lattice (a = 4.800, c = 6.586 Å), and is 7.6 Å thick, with its lowest 52% of atoms held and Si outermost. In rev-vdW-DF2 it had the lowest surface energy of 24 endings of 6 low-index faces that aren't polar, each in its smallest cell, at chemical potentials midway between those of the film's equilibria with its two neighbouring solids. In rev-vdW-DF2's tests of this slab with Cl, CO and an adatom, a finer k-mesh than the energies' moved an energy of adsorption by up to 0.009 eV (0.6%), a wider cell (where the site was the same) by 0.01 eV (0.7%), and more held layers by 0.06 eV (3.8%), where the percentages are of those energies' mean size.", "method": "Plane-wave PAW DFT. rev-vdW-DF2 made the structures and vibrations, from starts that learned potentials proposed, and r²SCAN+rVV10, optB88-vdW and RPBE are single points on those structures. optB88-vdW is close kin to rev-vdW-DF2, so their agreement shows little, and RPBE has no dispersion, so it binds large fragments too weakly. A star marks what is adsorbed. Each fragment is alone in its cell on a clean face, where a film that grows is crowded and rough. Energies are electronic, with no zero-point energy unless they say so. The slab is Ta27Si60, with its lowest 45 atoms held, in a cell of 1.53 nm² by 25 Å, with a dipole correction. Its k-mesh is 2×2 shifted for structures and 3×3 shifted for energies, which are extrapolated from a Gaussian smearing of 0.2 eV. Each energy had a search for lower electronic states. rev-vdW-DF2's also tested for a magnet, and the other methods have spin only where it found one. Free molecules and solids were relaxed in rev-vdW-DF2 too, in cells and meshes of their own, and each method has one cutoff for them and the slab. Atoms count as bonded within 1.22 times the sum of their covalent radii plus 0.1 Å, and hollows of different stacking aren't told apart. Wavenumbers are with the slab held still, so by the reduced mass the stretch of a bond to one of its atoms is too low, by up to about half where that atom is much the lighter.", "search": "The learned potential PET-MAD relaxed 112 starts, which were made by docking it at random sites. It then tried 96 changes to the lowest. Another learned potential relaxed 144 more starts. DFT relaxed 4 of the proposed structures.", "known_errors": ["Against 9 binding energies of H, O and small molecules on Ru, Rh and Ir, derived from measurements, the mean absolute error was 0.33 eV (29% of the mean size) in rev-vdW-DF2, 0.49 (43%) in r²SCAN+rVV10, 0.33 (29%) in optB88-vdW and 0.29 (25%) in RPBE. In rev-vdW-DF2, all of them were too strong. RPBE's error is mostly that of NH₃ and two alkanes, which it binds too weakly or not at all. In rev-vdW-DF2, 7 differences between them of over 0.2 eV (0.61 on average) were 25% off, and 100% had the right sign. So rev-vdW-DF2 missed our pass mark (0.2 eV and 25%, with differences under 50% off and 85% right in sign). Trends between faces are barely tested. No measured case had a halogen, a precursor or a large ligand, or was on Mo or a compound.", "In all 26 whole reactions that were checked against tabulated enthalpies (of metal halides, carbonyls and RuO₄), all four methods put the way from the gaseous precursor to the film too far uphill, by a mean 1.6 to 1.9 eV a molecule (47% to 57% of the mean size). Their spread doesn't show this error, and how it's shared among the steps is unknown.", "A random 75 early fragments were searched again, about three times as hard and from another seed. In rev-vdW-DF2 that found a state over 0.1 eV lower (3% of a mean formation energy) in 6 of them, by at most 0.8 eV. The larger ones among them had had about 50 to 65 starts on PET-MAD, where later ones have 112."], "first_starts_that_became_something_else_on_PET-MAD": {"TaH(cyclo[CCHCHCHCH])*": 2, "TaH(cyclo[CCCHCHCH])* + H*": 1}, "formation_energy_eV": {"reaction": "Ta(solid) + 5 CH4(g) → Ta(Cp)* + 7.5 H2(g)", "rev-vdW-DF2": 3.59, "r²SCAN+rVV10": 4.03, "optB88-vdW": 3.64, "RPBE": 4.71, "range": "1.12 eV, 28% of their mean size (0.44 eV without RPBE)", "signs": "agree"}, "in_rev-vdW-DF2": {"bonded": "Ta to 5 Si and 2 Ta", "bonds_to_the_slab_Å": {"Ta1–Si(s)": [2.56, 2.59, 2.63, 2.74, 2.77], "Ta1–Ta(s)": [3.17, 3.32]}, "own_bonds_Å": {"Ta1–C2": 2.4, "Ta1–C4": 2.39, "C2–C4": 1.43, "Ta1–C6": 2.4, "C4–C6": 1.43, "Ta1–C8": 2.42, "C6–C8": 1.43, "Ta1–C10": 2.43, "C2–C10": 1.42, "C8–C10": 1.42}, "bader_charge_e": 0.73, "bader_charges_e": {"Ta1": 1.14, "C2": -0.15, "C4": -0.16, "C6": -0.16, "C8": -0.14, "C10": -0.13}, "work_function_eV": {"clean": 4.94, "with_it": 4.31}, "d_band_centre_of_the_bonded_atoms_when_clean_eV": 0.62, "largest_move_of_a_slab_atom_Å": 0.38, "wavenumbers_cm-1": "39 57 61 101 128 145 302 315 319 590 592 792 794 801 822 825 871 885 990 999 1047 1053 1103 1244 1339 1350 1408 1412 3131 3137 3145 3152 3159", "poses_and_their_eV_above_it_on_the_structures_mesh": [["Ta to 5 Si and 2 Ta", 0.0], ["Ta to 3 Si and 2 Ta", 0.49]], "structure_Å": "Ta1 0.00 0.00 0.94; C2 0.71 0.86 3.07; H3 1.21 1.82 3.13; C4 1.35 -0.41 2.87; H5 2.42 -0.59 2.80; C6 0.33 -1.41 2.85; H7 0.49 -2.48 2.77; C8 -0.93 -0.76 3.05; H9 -1.90 -1.24 3.07; C10 -0.69 0.64 3.18; H11 -1.44 1.40 3.33; Si(s) -0.26 0.07 -1.64; Ta(s) 0.51 2.61 -0.78; Ta(s) -2.71 -0.89 -0.76; Si(s) 1.63 -1.52 -0.65; Si(s) 2.28 0.85 -0.07; Si(s) -0.80 -2.46 -0.04; Si(s) -1.90 1.48 0.07"}, "run_times": ["a search for a fragment's poses with the learned potential PET-MAD (98 atoms): 473 s on 16 vCPUs (AMD EPYC).", "relaxations with a learned potential, and not DFT (98 atoms): 18 s on one shared H100.", "rev-vdW-DF2 relaxation of a slab, 5 runs (87 to 98 atoms): 36 to 683 s each on 16 vCPUs (AMD EPYC).", "rev-vdW-DF2 single point on a slab, with a search for lower electronic states, 3 runs (87 to 98 atoms): 24 to 568 s each on 16 vCPUs (AMD EPYC, Intel Xeon).", "r²SCAN+rVV10 single point on a slab, with a search for lower electronic states, 2 runs (87 to 98 atoms): 135 to 316 s each on 16 vCPUs (AMD EPYC, Intel Xeon).", "optB88-vdW single point on a slab, with a search for lower electronic states, 2 runs (87 to 98 atoms): 43 to 103 s each on 16 vCPUs (AMD EPYC).", "RPBE single point on a slab, with a search for lower electronic states, 2 runs (87 to 98 atoms): 48 to 90 s each on 16 vCPUs (AMD EPYC, Intel Xeon).", "rev-vdW-DF2 force constants of an adsorbate by finite differences in the DFT code, 2 runs (98 atoms): 740 to 1,087 s each on 16 vCPUs (AMD EPYC)."]}